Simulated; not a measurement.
{"step": "a step that forms O208–H270, which the search gave in place of Si–O + a free H atom → Si• + H–O", "site": "one of the stack's own Si–O bonds", "place": "1.3 Å into the amorphous SiO₂ from interface 1, GaN(1-100) under SiO₂", "stack": "SiO₂ on GaN(1-100)", "model": "The clean cell has 269 atoms and is 12.7 × 10.4 Å in the plane. It repeats 13 Å of GaN and 12 Å of amorphous SiO₂, with no vacuum. In the plane the GaN has r²SCAN's lattice constant (a = 3.184 Å). The film is one small, fully bonded network of about 2.2 g/cm³, which stands in for the glass. Each face has seven Ga–O and seven N–Si bonds to the film. The cell is one of 48 networks that were annealed by switching bonds under a model of springs, with four H atoms on chosen sorts of site. The learned potential PET-MAD relaxed the lowest, and r²SCAN chose among eight for a low energy, a clean gap, a small field in the channel and a usual density. The cell was aged until 47 anneals and pushes with PET-MAD proposed nothing that r²SCAN put 0.01 eV lower. r²SCAN then relaxed its atoms and its period. A real interface has many local structures, and this is only one.", "method": "Plane-wave PAW DFT in our DFT code, with waves that fade out about a cutoff of 510 eV and end at 561, the one k-point (¼, ¼, ¼) and 0.01 eV of Gaussian smearing. A model of springs sketched routes for this step, with its possible partners and the sides from which they meet. PET-MAD and another learned potential followed those, and proposed 2 routes. The meta-GGA r²SCAN took a single point at each one's top, and relaxed the ends of each, with all atoms free in a fixed lattice. It ran a climbing-image nudged elastic band of five inner images on 2 of them, and the one with about the lowest top is given, with a preference for the named bonds and for low ends. The screened hybrid HSE06 then relaxed that route's ends and band again. The values in the double range-separated hybrid HISS and the long-range corrected hybrid LC-ωPBE are single points on HSE06's structures. The values in r²SCAN+rVV10 and the GGA RPBE are single points on r²SCAN's structures. The periodic images of each stage's fitted dipole are removed by this study's own model of layered dielectrics. Every functional's start, top and end were solved with a search for lower electronic states. This is one step at one site of one model, and another mechanism can be lower. The energies have no vibrations, tunnelling or temperature.", "known_errors": "Against 10 measured activation energies of H₂'s reaction with dangling bonds and of the H's loss, with zero-point terms, HSE06 was 0.35 eV off on average (16% of their size). That missed our marks, but beat predicting no change between like cases. The others' mean misses were: HISS 0.36 eV (17%), r²SCAN 0.39 eV (18%). At the Si and Ge of a channel, its barriers counted from H₂ in the gas were on average 0.33 eV too low (21%), and its energies to free an H atom 0.48 eV too high (18%). Some of the measured barriers count from H₂ dissolved in the oxide, which could move that first error by 0.1 eV (6%) either way. Those are all in Si, SiGe, SiC or SiO₂, and no other material's, passivant's or step's energy was checked. In 162 cases drawn at random, a wider search from another seed found a top over 0.1 eV lower in r²SCAN for 11, by up to 1.05 eV (65% of its barrier). In 124 cases, VASP's r²SCAN barrier on the same structures differed by 0.01 eV on average (0.9%).", "notes": ["The path was begun for the named step, so a more direct one between these ends can be much lower.", "In HSE06 and r²SCAN the step between the relaxed ends differs from its name, as Si183–O208 is bonded at both ends.", "In HSE06, HISS, LC-ωPBE, r²SCAN, r²SCAN+rVV10 and RPBE the end has an electron in the stack's own bands, or on atoms further from the site. Its energy then may depend on this thin cell, so no barrier or reaction energy uses it."], "conventions": "The reaction energy is the end's less the start's. Each is this route's own local minimum, with the reactants or the products side by side, and their lowest form can lie well under it. Atoms keep their numbers in the clean stack, but for added ones and the site's own H, which follow those, and z runs across the layers. Each near atom is given in one periodic image, so a bond may cross the cell's edge. An IAO charge is an atom's charge in our DFT code's intrinsic atomic orbitals.", "bonds_in_HSE06": {"formed": ["O208–H270"]}, "barrier_eV": {"HSE06": 1.08, "HISS": 1.39, "LC-ωPBE": 1.47, "r²SCAN": 0.92, "r²SCAN+rVV10": 0.91, "RPBE": 0.68}, "eV over the neutral site alone and a free H atom": {"start": {"HSE06": 0.15, "HISS": 0.12, "LC-ωPBE": 0.14, "r²SCAN": 0.0, "r²SCAN+rVV10": -0.08, "RPBE": 0.3}, "top": {"HSE06": 1.24, "HISS": 1.52, "LC-ωPBE": 1.61, "r²SCAN": 0.91, "r²SCAN+rVV10": 0.82, "RPBE": 0.98}}, "agreement_of_the_functionals": {"spread_of_the_barrier": "0.79 eV, or 73% of HSE06's barrier"}, "paths": {"HSE06": {"distance_along_it_angstrom": [0.0, 0.69, 1.41, 2.01, 2.39, 3.02, 3.56], "uncorrected_energy_eV": [0.0, 0.02, 0.19, 1.08, 0.03, -0.17, -0.29], "lengths_angstrom": {"Si183–O208": [1.63, 1.63, 1.63, 1.71, 1.82, 1.8, 1.79], "O208–H270": [2.7, 2.46, 2.03, 1.28, 0.97, 0.98, 1.0]}}, "r²SCAN": {"distance_along_it_angstrom": [0.0, 0.67, 1.26, 1.83, 2.24, 2.81, 3.37], "uncorrected_energy_eV": [0.0, 0.03, 0.16, 0.92, -0.05, -0.24, -0.37], "lengths_angstrom": {"Si183–O208": [1.63, 1.63, 1.63, 1.71, 1.82, 1.8, 1.8], "O208–H270": [2.63, 2.36, 2.03, 1.31, 0.97, 0.98, 1.0]}}}, "hydrogen's_vibrations_in_r²SCAN": {"moving_atoms_with_all_others_held": ["H270"], "harmonic_modes_per_cm": {"start": [180, 252, 523], "top": ["1709i", 404, 663], "end": [748, 1201, 2948]}, "zero_point_energy_to_add_eV": {"barrier": {"H": 0.007, "D": 0.005}, "reverse_barrier": {"H": -0.237, "D": -0.168}, "reaction_energy": {"H": 0.244, "D": 0.173}}}, "rates": {"about": "Estimates as (kT/h) exp(−barrier/kT), with any zero-point term above, and with no entropy or tunnelling. They are for atoms that already lie as at that end, so the supply of a reactant isn't in them. A barrier under 0.15 eV has none, nor has a path with no top between its ends, or an end that is held or that lies over a dip. The isotope ratio is from the harmonic partition functions of the modes above. An error of 0.1 eV is a factor of 18 at 125 °C, and of 6 at 400 °C.", "forward at 125 °C": {"log10_per_second": {"HSE06": -0.8, "HISS": -4.8, "LC-ωPBE": -5.8, "r²SCAN": 1.2, "r²SCAN+rVV10": 1.3, "RPBE": 4.2}, "spread_in_decades": 10.0, "rate_over_that_with_D_for_every_moving_H": 1.3}, "forward at 400 °C": {"log10_per_second": {"HSE06": 5.0, "HISS": 2.7, "LC-ωPBE": 2.1, "r²SCAN": 6.2, "r²SCAN+rVV10": 6.3, "RPBE": 8.0}, "spread_in_decades": 5.9, "rate_over_that_with_D_for_every_moving_H": 1.4}}, "electrons_in_HSE06": {"gap of GaN, eV": 3.21, "start": {"iao_charges": {"H270": 0.02, "Si183": 1.72, "O208": -0.89}, "hirshfeld_spins": {"H270": 0.76}, "localised orbitals over the valence edge of GaN": [{"eV": -0.18, "spin": "up", "filling": 1.0, "largest_shares": {"H270": 0.36, "H161": 0.07}}, {"eV": -0.13, "spin": "up", "filling": 1.0, "largest_shares": {"H270": 0.29, "H161": 0.08}}, {"eV": 5.85, "spin": "down", "filling": 0.0, "largest_shares": {"H270": 0.24}}]}, "top": {"iao_charges": {"H270": 0.12, "Si183": 1.7, "O208": -0.79}, "hirshfeld_spins": {"H270": 0.31, "O208": 0.12}, "localised orbitals over the valence edge of GaN": [{"eV": 3.77, "spin": "up", "filling": 1.0, "largest_shares": {"H270": 0.38, "O208": 0.13}}]}, "end": {"iao_charges": {"H270": 0.42, "Si183": 1.71, "O208": -0.74}, "hirshfeld_spins": {"Ga131": 0.03, "N155": 0.03, "N119": 0.02, "Ga99": 0.01}}}, "ends_in_HSE06": {"start": [{"atom": "H270", "bonds_angstrom": {}}, {"atom": "Si183", "bonds_angstrom": {"O200": 1.596, "O212": 1.607, "O208": 1.631, "N148": 1.804}, "bond_angles_degrees": [99.0, 103.0, 108.6, 115.2, 115.2, 116.3]}, {"atom": "O208", "bonds_angstrom": {"Si189": 1.604, "Si183": 1.631}, "bond_angles_degrees": [131.4]}], "end": [{"atom": "H270", "bonds_angstrom": {"O208": 0.996}}, {"atom": "Si183", "bonds_angstrom": {"O200": 1.576, "O212": 1.598, "N148": 1.755, "O208": 1.794}, "bond_angles_degrees": [91.0, 106.2, 109.4, 110.5, 118.7, 119.6]}, {"atom": "O208", "bonds_angstrom": {"H270": 0.996, "Si189": 1.697, "Si183": 1.794}, "bond_angles_degrees": [117.5, 117.7, 123.9]}]}, "near_atoms_in_HSE06_angstrom": {"start": {"H270": [-1.36, 0.71, 0.46], "O208": [0.26, -0.52, -1.31], "Si189": [-1.13, -0.09, -1.98], "Si183": [1.81, -0.19, -1.72], "O228": [1.14, -0.97, 1.95], "O212": [2.55, -0.87, -0.47], "O211": [-0.76, -2.37, 1.04], "O239": [-1.19, 1.5, -2.05], "Si185": [2.49, -0.67, 1.15], "O252": [-2.52, -0.68, -1.36], "Si194": [-0.23, -1.69, 2.4], "O200": [2.16, 1.35, -1.96], "O201": [2.79, 0.9, 1.36], "O245": [-1.39, -0.69, 2.91], "O241": [0.4, 3.16, 1.19], "O216": [-1.32, 1.84, 2.66], "O227": [-0.89, -3.21, -1.63], "Si167": [-1.0, -3.53, -0.06], "N160": [-1.03, -0.84, -3.59], "Si166": [-0.99, 3.24, 2.0], "N148": [2.15, -0.94, -3.32], "O249": [-2.13, 3.62, 0.96], "Ga143": [0.61, -0.26, -4.45], "Ga145": [2.18, 2.28, -3.53], "Ga147": [2.17, -2.89, -3.48], "Ga131": [3.8, -0.25, -4.21]}, "top, those over 0.1 Å from the start": {"H270": [0.0, 0.0, 0.0], "O208": [0.22, -0.42, -1.19]}, "end, those over 0.1 Å from the start": {"H270": [0.06, -1.17, -0.39], "O208": [0.18, -0.54, -1.15], "O228": [1.17, -0.88, 2.04], "O212": [2.46, -0.9, -0.4], "O211": [-0.56, -2.24, 0.88], "O200": [2.05, 1.35, -1.92], "O216": [-1.34, 1.79, 2.55]}}, "other_routes_in_r²SCAN": ["It came to the given one's energies again."], "run_times": ["r²SCAN relaxation in our DFT code (269 atoms): 61 s on 16 vCPUs (AMD EPYC).", "r²SCAN single point with a search for lower states in our DFT code, 4 runs (269 to 270 atoms): 144 to 307 s each on 16 vCPUs (AMD EPYC).", "sketches of the reaction's routes from a model of springs: 3 s on 2 vCPUs (AMD EPYC).", "searches for saddles and their ends with a learned potential, and not DFT (270 atoms): 22 s on one shared H100.", "r²SCAN single point in our DFT code, 2 runs (270 atoms): 212 to 262 s each on 16 vCPUs (AMD EPYC 9755, Intel Xeon).", "r²SCAN relaxation of a reaction's end in our DFT code, 4 runs (270 atoms): 258 to 746 s each on 16 vCPUs (AMD EPYC, Intel Xeon, Intel Xeon 6975P-C).", "search of the reaction's routes with the learned potential PET-MAD (270 atoms): 796 s on 16 vCPUs (Intel Xeon).", "r²SCAN elastic band in our DFT code, 2 runs (270 atoms): 1,572 to 3,031 s each on 32 vCPUs (AMD EPYC, Intel Xeon).", "HSE06 relaxation in our DFT code (269 atoms): 459 s on 16 vCPUs (AMD EPYC).", "HSE06 single point with a search for lower states in our DFT code (269 atoms): 43 s on one H200.", "HSE06 relaxation of a reaction's end in our DFT code, 2 runs (270 atoms): 357 to 820 s each on 32 vCPUs (AMD EPYC, Intel Xeon).", "HSE06 elastic band in our DFT code (270 atoms): 312 s on one H100.", "HSE06 single point with a search for lower states in our DFT code, 3 runs (270 atoms): 978 to 1,251 s each on 32 vCPUs (AMD EPYC, Intel Xeon).", "HISS single point with a search for lower states in our DFT code, 3 runs (270 atoms): 1,354 to 3,480 s each on 32 vCPUs (AMD EPYC, Intel Xeon).", "HISS single point with a search for lower states in our DFT code (269 atoms): 66 s on one H200.", "RPBE single point with a search for lower states in our DFT code, 4 runs (269 to 270 atoms): 110 to 598 s each on 16 vCPUs (AMD EPYC, Intel Xeon).", "r²SCAN+rVV10 single point with a search for lower states in our DFT code, 4 runs (269 to 270 atoms): 142 to 549 s each on 16 vCPUs (AMD EPYC, Intel Xeon).", "LC-ωPBE single point with a search for lower states in our DFT code, 3 runs (270 atoms): 2,404 to 3,664 s each on 32 vCPUs (AMD EPYC).", "LC-ωPBE single point with a search for lower states in our DFT code (269 atoms): 87 s on one H200.", "r²SCAN displacements of hydrogen in our DFT code, 3 runs (270 atoms): 430 to 1,188 s each on 16 vCPUs (AMD EPYC, Intel Xeon)."]}